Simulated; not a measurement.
{"material": "amorphous Sb₅₀As₁₇Se₃₃", "nominal_atomic_percent": {"As": 17.0, "Sb": 50.0, "Se": 33.0}, "how_its_cells_were_made": "A learned potential (a NEP) cooled 6 melts of about 100 atoms (starting temperature 1200 K) at 0.7 to 2.1 K/ps, under 0.3 GPa, and another, PET-MAD, annealed them. VASP, in r²SCAN+rVV10 without spin, then relaxed each glass's atoms and volume at 0 K. The melts were cooled under a load, which was chosen to bring six trial glasses near their measured densities. So fast a quench leaves more disorder than a real glass has, and the composition may really crystallise or unmix.", "cell": "Number 5 of 6. One cell's values scatter about the glass's.", "atoms_in_the_cell": {"As": 17, "Sb": 49, "Se": 32}, "structure": {"method": "A learned potential's quench, last relaxed in r²SCAN+rVV10 by our DFT code.", "cubic_cell_side_angstrom": 14.286, "positions_angstrom": {"As": [[4.27, 0.56, 6.62], [13.36, 0.05, 10.55], [14.08, 0.99, 13.65], [13.83, 13.34, 8.33], [12.75, 1.0, 4.89], [14.1, 3.19, 12.49], [5.88, 6.57, 4.17], [10.93, 14.0, 10.82], [4.77, 10.11, 0.84], [10.99, 4.96, 0.93], [11.63, 1.42, 1.12], [12.77, 3.52, 1.78], [7.27, 10.09, 12.16], [12.95, 14.28, 2.67], [9.53, 10.96, 12.63], [9.49, 1.69, 2.41], [0.46, 9.16, 5.99]], "Sb": [[5.56, 11.87, 13.25], [1.79, 7.1, 3.22], [13.32, 9.61, 13.09], [7.67, 6.38, 8.86], [13.41, 3.59, 4.5], [12.51, 2.54, 9.69], [13.11, 11.26, 6.0], [1.57, 1.53, 1.25], [10.94, 12.44, 2.57], [1.27, 0.91, 7.57], [8.98, 4.34, 2.62], [2.5, 9.65, 4.33], [12.76, 7.84, 9.58], [4.55, 7.35, 6.45], [10.8, 8.76, 14.24], [3.71, 1.09, 13.67], [2.39, 0.97, 10.31], [8.34, 10.12, 6.26], [0.79, 4.24, 0.48], [0.86, 11.28, 2.56], [4.96, 3.73, 1.97], [0.79, 12.9, 12.97], [11.78, 7.16, 2.22], [6.03, 12.04, 9.18], [8.81, 7.28, 5.71], [10.4, 11.45, 10.17], [3.92, 12.24, 7.18], [9.26, 13.46, 13.56], [7.67, 2.34, 13.12], [1.9, 3.78, 10.86], [1.8, 12.11, 9.34], [2.71, 9.42, 13.56], [3.59, 3.56, 6.23], [10.18, 1.77, 5.01], [5.89, 3.48, 11.0], [7.29, 14.16, 3.81], [6.49, 9.82, 4.07], [10.62, 0.79, 8.38], [6.82, 8.53, 0.06], [10.46, 6.52, 12.3], [3.81, 3.85, 12.99], [11.73, 7.51, 5.95], [2.14, 9.55, 8.01], [8.39, 10.16, 1.9], [6.08, 3.91, 4.68], [4.21, 7.98, 10.47], [8.52, 2.42, 9.55], [3.36, 0.23, 4.02], [6.93, 0.96, 6.52]], "Se": [[0.93, 8.47, 1.01], [2.44, 12.48, 0.87], [14.18, 3.1, 7.73], [12.94, 11.96, 14.19], [7.92, 13.11, 7.64], [5.53, 1.22, 1.29], [9.82, 3.08, 11.74], [4.03, 10.54, 10.97], [7.47, 14.24, 11.87], [1.35, 13.0, 4.67], [3.83, 7.15, 12.89], [7.35, 12.58, 0.92], [1.6, 7.78, 9.82], [7.15, 6.02, 11.34], [6.65, 9.6, 8.2], [4.91, 0.96, 9.92], [10.98, 4.38, 4.98], [12.85, 10.69, 10.71], [9.55, 13.07, 4.72], [12.51, 5.92, 7.77], [11.55, 9.71, 7.45], [12.05, 10.39, 3.7], [5.56, 12.21, 4.26], [9.17, 4.42, 8.08], [4.26, 6.79, 2.35], [5.26, 5.4, 8.1], [9.27, 7.53, 3.07], [7.09, 4.77, 0.78], [2.19, 2.62, 4.15], [2.41, 5.94, 5.91], [13.04, 6.41, 11.84], [10.13, 8.03, 10.17]]}}, "density": {"method": "The volume that VASP's r²SCAN+rVV10 gave after the learned potential's quench.", "known_error": "It was about 4% under the measured density in 32 chalcogenide glasses and films.", "g_per_cm3": 5.56}, "thermal_conductivity": {"method": "Calculated by the harmonic theory of Allen and Feldman, in r²SCAN+rVV10 without spin, by our plane-wave PAW DFT code. That relaxed the cell's atoms again at its volume, to 0.003 eV/Å, and found its force constants by perturbation theory, at 300 eV and Γ. They were interpolated to 4×4×4 wavevectors, with the long-ranged forces of the Born charges. A mode's diffusivity sums its couplings to the others by the heat flux, and we gave that sum's delta function a Gaussian's standard deviation of 0.35 meV, which is four spacings of the lower half of the modes. The modes have Bose–Einstein statistics, and the structure is frozen at every temperature. Anharmonicity, the long free paths of sound waves, any electrons' heat and a film's interfaces are left out.", "known_error": "It usually reads low, and it failed its check on changes. For about 35 chalcogenide glasses and films at room temperature, it gave a median of about 0.75 of the measured value, and 0.6 to 1.15 for eight in ten. Most bulk selenides read about 0.7, as did Ge₂Sb₂Te₅, the best-measured film, while one laboratory's films and two Te-rich glasses mostly read high. It followed the changes among bulk Ge–Ga–Se glasses, but among like tellurides it did worse than assuming none. Other temperatures are unchecked, and many such glasses soften or crystallise below 600 K.", "at_300_k_w_per_m_k": 0.168, "along_x_y_and_z_at_300_k_w_per_m_k": [0.168, 0.166, 0.171], "by_temperature_w_per_m_k": {"100 K": 0.153, "150 K": 0.162, "200 K": 0.165, "250 K": 0.167, "300 K": 0.168, "400 K": 0.169, "500 K": 0.17, "600 K": 0.17}}, "dielectric_response": {"method": "Perturbation theory in r²SCAN+rVV10 by our DFT code, on one shifted k-point, with the ions' part from the harmonic modes at Γ. One soft mode can dominate that part in a cell.", "known_error": "These weren't checked against measurements, and defect levels in a quenched cell's gap can inflate them. In 99 chalcogenide cells the electronic constant was a median 6% above that of a method in VASP, and the static one 9%. In this cell, the program warned that the k-points may be too few for this response.", "electronic_dielectric_constant": 17.8, "static_dielectric_constant": 32.9, "mean_born_charges_e": {"As": -0.49, "Sb": 1.83, "Se": -2.54}}, "notes_on_the_results": {"remarks": ["1 of the 6 melts showed Bragg peaks at first, and ended amorphous only when cooled again, faster."]}, "run_times": ["r²SCAN+rVV10 relaxation, perturbation theory with a field and Allen–Feldman sums in our DFT code (98 atoms): 958 s on 16 vCPUs (AMD EPYC)."]}